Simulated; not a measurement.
{"formula": "Al2SeS2", "space_group": "I4_1md", "property": "Seebeck coefficient against doping and temperature", "of": {"carriers": "holes"}, "method": {"name": "Boltzmann equation at a constant relaxation time, on HSE06's bands with spin–orbit coupling, as our own script fitted them to its levels and r²SCAN's", "program": "The DFT code and BoltzTraP2 26.3.1", "known_error": "In our only tests with gaps over 1 eV in r²SCAN, on three oxides and TiCoSb, whose gaps reach 2.2 eV, it fell short of all 14 measured coefficients, typically by a third."}, "notes": ["BoltzTraP2 interpolated the bands from 121 k-points that symmetry leaves distinct, and misses further points near the edges by about 1 meV.", "Each mass is that of one parabolic band with as many holes and the same conductivity or Seebeck coefficient.", "The values without an axis are for grains of all orientations side by side.", "While one sign of carrier conducts, the coefficient depends on how the relaxation time changes with energy, and not on its length. The second set of values has scattering in proportion to the density of states, which in doped crystals missed measurements by more, nearly always falling short, and sometimes had the wrong sign.", "Doping only moves the Fermi level in the static crystal's bands, which is crude at 10²¹ per cm³. Phonon drag and polarons are left out, and whether the crystal can be so doped or so heated isn't calculated.", "The remaining notes are on the crystal's structure and ground state.", "The gap in r²SCAN+rVV10 is typically 20 to 30% too narrow, by our tests."], "caution": "Some of these results are doubtful; see the notes after them.", "structure": {"cell": {"a": 6.825, "c": 10.322}, "sites": [["Al", "8b", 0, 0.2252, 0], ["Se", "4a", 0, 0, 0.6149], ["S", "8b", 0, 0.253, 0.219]], "relaxed_in": "r²SCAN+rVV10", "starting_structure": "a calculated one, made by putting other elements into a structure from the Materials Project or the Crystallography Open Database and relaxing it with the learned potential PET-OMat"}, "values": {"net_doping_per_cm3": [1e+18, 1e+19, 1e+20, 1e+21], "seebeck_coefficient_microvolt_per_K": {"300 K": [695, 497, 301, 118], "600 K": [769, 571, 373, 178], "900 K": [805, 607, 409, 212]}, "seebeck_coefficient_with_scattering_by_density_of_states_microvolt_per_K": {"300 K": [623, 425, 231, 65], "600 K": [726, 528, 331, 147], "900 K": [785, 587, 390, 200]}, "seebeck_coefficient_by_axis_microvolt_per_K": {"a": {"300 K": [696, 498, 302, 117], "600 K": [766, 568, 370, 175], "900 K": [801, 602, 404, 206]}, "c": {"300 K": [691, 493, 299, 132], "600 K": [792, 594, 397, 208], "900 K": [838, 640, 442, 247]}}, "conductivity_over_relaxation_time_1e18_per_ohm_m_s": {"300 K": [0.01, 0.1, 0.97, 7.7], "600 K": [0.006, 0.06, 0.59, 5.1], "900 K": [0.0044, 0.044, 0.44, 4.0]}, "conductivity_over_relaxation_time_by_axis_1e18_per_ohm_m_s": {"a": {"300 K": [0.014, 0.14, 1.3, 10], "600 K": [0.0081, 0.081, 0.8, 6.9], "900 K": [0.0059, 0.058, 0.58, 5.2]}, "c": {"300 K": [0.0029, 0.028, 0.27, 2.1], "600 K": [0.0019, 0.019, 0.18, 1.7], "900 K": [0.0016, 0.016, 0.16, 1.5]}}, "fermi_level_below_the_valence_band_top_eV": {"300 K": [-0.15, -0.09, -0.03, 0.05], "600 K": [-0.36, -0.24, -0.12, 0.01], "900 K": [-0.59, -0.41, -0.23, -0.05]}, "conductivity_mass_in_electron_masses": {"300 K": [2.8, 2.8, 2.9, 3.7], "600 K": [4.7, 4.7, 4.8, 5.5], "900 K": [6.4, 6.4, 6.4, 7.1]}, "seebeck_mass_in_electron_masses": {"300 K": [4.8, 4.8, 4.8, 4.4], "600 K": [4.2, 4.2, 4.2, 4.0], "900 K": [3.7, 3.7, 3.7, 3.5]}, "highest_power_factor_over_relaxation_time_1e10_W_per_m_K2_s": {"300 K": 13, "600 K": 16, "900 K": 18}, "doping_at_that_power_factor_per_cm3": {"300 K": 5e+20, "600 K": 9e+20, "900 K": 1e+21}, "seebeck_coefficient_at_that_power_factor_microvolt_per_K": {"300 K": 177, "600 K": 188, "900 K": 212}, "gap_of_these_bands_eV": 3.78}, "ground_state": {"method": "r²SCAN+rVV10", "program": "dft", "energy_above_hull_meV_per_atom": 20, "magnetic_order": "none"}, "notes_on_the_results": {"notes": ["The bands are r²SCAN's, corrected by a fit to HSE06's own levels at 46 k-points. Near the edges the fit misses a point that is left out of it by about 1 meV, on average.", "The bands have a gap of 3.78 eV, against a gap of 3.31 eV in r²SCAN with spin–orbit coupling.", "Within 0.3 eV of their top, the valence bands have maxima at a point near k = (0.37, 0.37, 0) (4 valleys, in one spin–orbit branch), at a point near k = (0.37, 0.37, 0.08) (4 valleys, in one spin–orbit branch, 0.05 eV lower), at Γ (one valley, 0.09 eV lower), at Γ (one valley, 0.18 eV lower) and further off at other points. Here k is in the reciprocal axes of the conventional cell. Valleys with a barrier of under 15 meV between them count as one. Where the coupling parts the spins, a valley that is named for a point may lie beside it.", "The highest power factor is sought among the dopings of 10¹⁷ to 10²¹ per cm³ that give the coefficient the carriers' own sign, and leave the Fermi level within 0.5 eV of the gap. At 900 K it is still rising at one of those limits."]}, "run_times": {"this_property": ["r²SCAN single point, 2 runs (10 atoms): 13 s (75 k-points) and 13 s (200 k-points) on 4 vCPUs (AMD EPYC).", "r²SCAN single point with band energies, 2 runs (10 atoms, 75 k-points): 13 s (bands at 35 k-points) and 13 s (bands at 10 k-points) on 4 vCPUs (AMD EPYC).", "r²SCAN+SOC single point with band energies, 4 runs (10 atoms, 75 k-points): from 7 s (bands at 6 k-points) to 28 s (bands at 112 k-points) on 16 vCPUs, summing to 60 s.", "Gaussian-process model of a hybrid's correction to the bands, 3 runs: 1 to 2 s each on 4 vCPUs (Intel Xeon), summing to 5 s.", "HSE06+SOC single point with band energies, 2 runs (10 atoms, 3×3×3 k-mesh, light settings): 2.3 min (bands at 22 k-points) and 2.6 min (bands at 18 k-points) on 16 vCPUs.", "BoltzTraP2, band interpolation and Boltzmann transport (10 atoms, 20 bands, 121 irreducible k-points): 8 s on 4 vCPUs (Intel Xeon).", "BoltzTraP2, band interpolation and search for valleys (10 atoms, 20 bands, 121 irreducible k-points): 3 s on 4 vCPUs (Intel Xeon).", "Together these used 99 vCPU-minutes."]}}